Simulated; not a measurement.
{"formula": "NdB6", "space_group": "Pm-3m", "property": "the elastic constants, and the bulk, shear and Young's moduli", "method": {"name": "small strains, starting from the crystal as relaxed in LDA", "program": "our DFT code", "run_in": "LDA", "as_run": ["Our DFT code strained the relaxed crystal, in LDA."], "in_general": "The cell is strained slightly along each independent direction, its atoms are relaxed, and the elastic constants are read from the stresses, in the ground state's own method and magnetic order. The moduli are Hill's means for a dense polycrystal at 0 K. They say how a perfect crystal gives at first, and nothing of when it yields or breaks. Our DFT code, VASP or ABINIT gives the forces and stresses, and our own scripts fit the constants to them. Outside our DFT code they also relax the atoms, and they correct VASP's stress for its cutoff.", "caveats": ["Our PAW files hold the 4f electrons of Nd in the core, as those of a trivalent ion, so its 4f moments and levels are left out unless a method treats that shell by name."]}, "notes": ["Our DFT code strained the relaxed crystal, in LDA."], "caution": "Some of these results are doubtful; see the notes after them.", "values": {"bulk_modulus_in_GPa": 190, "shear_modulus_in_GPa": 118, "Young's_modulus_in_GPa": 294}, "structure": {"cell": {"a": 4.077}, "sites": [["Nd", "1a", 0, 0, 0], ["B", "6f", 0.1998, 0.5, 0.5]], "relaxed_in": "LDA", "starting_structure": "a measured one from the Crystallography Open Database"}, "notes_on_the_results": {"notes": ["Elastic constants in GPa (atoms relaxed under strains of about 2%): C₁₁ = 500, C₁₂ = 35.0, C₄₄ = 72.4.", "A polycrystal, by Hill's mean: bulk modulus 190 GPa, shear modulus 118 GPa, Young's modulus 294 GPa, Poisson's ratio 0.24. The crystal is so anisotropic that the mean is only a rough guide, since Reuss's and Voigt's bounds put the shear modulus between 99.9 and 136 GPa."]}, "run_times": {"this_calculation": ["Our DFT code, LDA relaxation in a fixed cell for the elastic constants, 2 runs (7 atoms, 17×17×17 k-mesh, 5 steps): 10 to 14 s each on 16 vCPUs (AMD EPYC)."]}}